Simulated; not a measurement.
{"formula": "LiGaSe2", "space_group": "Pna2_1", "property": "relaxed structure and ground state", "method": {"name": "PBEsol", "program": "VASP 6.6.1", "in_general": "The crystal is relaxed with density functional theory in VASP, a plane-wave PAW code, using PBEsol, a GGA functional, with spin. DFT starts from a learned potential's guess (PET-MAD or PET-OMat) where that lies near the starting structure, and from the starting structure too where the guess goes far. A few collinear magnetic orders are tried wherever a moment survives, and the relaxation keeps the starting symmetry unless such an order lowers it. All this is at 0 K, for perfectly ordered crystals, without zero-point energy, spin–orbit coupling, a Hubbard U or long-range dispersion forces. VASP gives the energies, forces and stresses, and our own optimiser moves the atoms and the cell, with the stress corrected for the finite cutoff."}, "structure": {"cell": {"a": 6.852, "b": 8.237, "c": 6.561}, "sites": [["Li", "4a", 0.0884, 0.1212, 0], ["Ga", "4a", 0.0733, 0.6259, 0.0031], ["Se", "4a", 0.0666, 0.6204, 0.3719], ["Se", "4a", 0.0923, 0.1333, 0.3854]], "relaxed_in": "PBEsol", "starting_structure": "a measured one from the Crystallography Open Database", "before_relaxation": {"space_group": "Pna2_1", "cell": {"a": 6.832, "b": 8.237, "c": 6.535}, "sites": [["Li", "4a", 0.09, 0.122, 0], ["Ga", "4a", 0.073, 0.6259, 0.0049], ["Se", "4a", 0.0661, 0.6186, 0.3727], ["Se", "4a", 0.0936, 0.1348, 0.3884]]}}, "values": {"volume_Å3_per_atom": 23.14, "density_g_per_cm3": 4.21, "formation_energy_eV_per_atom": -0.879, "band_gap_eV": 2.13, "least_direct_gap_eV": 2.13, "magnetic_order": "none"}, "measured": ["Measured at an unlisted temperature: a = 6.832 Å, b = 8.237 Å and c = 6.535 Å (Isaenko et al., Crystal Research and Technology 38, 379, 2003; COD 1531591). The relaxed volume is 0.7% larger. In the measured cell, the relaxed fractional coordinates put every atom within 0.02 Å of its measured place."], "notes_on_the_results": {"notes": ["Relaxed LiGaSe₂: space group Pna2_1, 16 atoms in the primitive cell, 23.14 Å³ per atom, 4.21 g/cm³", "Neighbours: Li has 4 Se at 2.51 to 2.55 Å [LiSe₄ tetrahedron, angles 107 to 113°]. Ga has 4 Se (1 at 2.40, 1 at 2.41 and 2 at 2.42 Å) [GaSe₄ tetrahedron, angles 107 to 113°]. Se1 has 2 Ga at 2.40 and 2.42 Å and 2 Li at 2.51 and 2.52 Å. Se2 has 2 Ga at 2.41 and 2.42 Å and 2 Li at 2.53 and 2.55 Å. The shortest Li–Ga distance is 3.90 Å and Ga–Ga 3.99 Å.", "Formation energy: −0.879 eV per atom, from bcc Li (space group Im-3m), α-Ga (space group Cmce) and trigonal Se (space group P3_121).", "Magnetism: no moments survive from a start with parallel spins.", "Band gap (PBEsol): 2.13 eV, direct, at Γ."]}, "run_times": {"this_calculation": ["VASP, PBEsol single point, 2 runs (16 atoms): 34 s (3×3×3 k-mesh, spin-polarised, light settings) and 52 s (72 k-points) on 32 vCPUs (AMD EPYC).", "The learned potential PET-OMat, finite-difference Hessian to precondition DFT's relaxation (16 atoms): 8 s on 4 vCPUs (AMD EPYC).", "VASP, PBEsol relaxation (16 atoms, 3×3×3 k-mesh, 3 steps): 50 s on 32 vCPUs (AMD EPYC).", "VASP, PBEsol single point with band energies (16 atoms, 36 k-points, bands at 70 k-points): 72 s on 32 vCPUs (AMD EPYC).", "Together these used 1.9 vCPU-hours."]}}